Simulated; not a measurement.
{"formula": "PrCo2B2C", "space_group": "I4/mmm", "property": "surface energy and work function", "of": {"face": "(0 0 1)", "termination": "half a plane of PrC, with B at 1.51 Å beneath it as cut"}, "method": {"name": "r²SCAN on a slab", "program": "our DFT code", "known_error": "In our r²SCAN tests on four faces of Fe and Ni, work functions were 0.25 to 1.0 eV too low, and Fe's mean surface energy matched measurement; other magnets' are untested."}, "notes": ["The slab was started in the crystal's magnetic order, and no other was tried at the face.", "The surface stress is rough: in our test on one face of a metal, it went from 0.8 to 1.9 N/m with the mesh and the thickness.", "The moments are sizes, for each element's outermost atoms, however deep those lie. Each is within a sphere whose radius is about 0.4 of its atom's shortest bond, so a change in that bond at the face changes the value by that alone.", "The cut leaves half of one plane on each side, and a face that ends in a whole plane can have very different values.", "The slab is bare and stoichiometric. A learned potential (PET-OMat) chose its cut and starting positions, from which r²SCAN relaxed it. A reconstruction may have been missed, and no other thickness was tried.", "The remaining notes are on the crystal's structure and ground state.", "Pr is calculated as trivalent, with its 4f electrons held in the core, so their moment and levels are left out. Its PAW file is pslibrary's, regenerated with an added f projector that was set by agreement with VASP.", "r²SCAN puts the magnetic metals Cr, Fe and Co too low in energy beside many of their compounds, so one that has been made can seem unstable, most of all where that element is among its competing phases.", "r²SCAN can give a metal moments that are too large, or that the real one lacks, and can choose the wrong order."], "caution": "Some of these results are doubtful; see the notes after them.", "values": {"surface_energy_J_per_m2": 2.0, "work_function_eV": 1.94, "tensile_surface_stress_averaged_over_directions_N_per_m": -0.9, "outer_atoms_move_out_from_slab_middle_A": {"C": -0.94, "Pr": -0.24}, "moment_within_spheres_of_topmost_atoms_μB": {"Co": {"least": 0.03, "greatest": 0.44}}, "their_moment_within_spheres_in_the_crystal_μB": {"Co": 1.2}}, "structure": {"cell": {"a": 3.657, "c": 10.328}, "sites": [["Pr", "2a", 0, 0, 0], ["Co", "4d", 0, 0.5, 0.25], ["B", "4e", 0, 0, 0.3542], ["C", "2b", 0, 0, 0.5]], "relaxed_in": "r²SCAN", "starting_structure": "a calculated one from the Materials Project", "slab": {"atoms": 48, "thickness_A": 20.7, "surface_cell": {"a": 3.66, "b": 7.31, "gamma": 90.0}}}, "ground_state": {"method": "r²SCAN", "program": "our DFT code", "energy_above_hull_meV_per_atom": 86, "magnetic_order_without_4f_moments": "antiferromagnetic"}, "notes_on_the_results": {"notes": ["Relaxing moves C atoms by up to 1.4 Å, so the values are of a face that has rearranged, and may no longer end as it was cut.", "The cut breaks 29.9 Pr–Co (3.16 Å), 15.0 Pr–C (2.59 Å), 7.5 B–C (1.51 Å) and 7.5 Pr–Pr (3.66 Å) bonds per nm², besides 37.4 Pr–B (2.99 to 3.66 Å) contacts, for the two new faces together.", "Another cut of this face gives 1.86 J/m², as the mean of its two sides."]}, "run_times": {"this_property": ["The learned potential PET-OMat, first guess at the structure, which DFT may not use (12 atoms): 9 s on 4 vCPUs (Intel Xeon).", "The learned potential PET-OMat, screening and relaxations of candidate slabs, 3 runs (at most 96 atoms): from 60 s (1 face) to 4.4 min (12 faces) on 16 vCPUs, summing to 7.0 min.", "Our DFT code, r²SCAN relaxation in a fixed cell, 7 runs (spin-polarised, cell with vacuum): from 36 s (24 atoms, 100 k-points, 5 steps) to 9.1 min (48 atoms, 50 k-points, 8 steps) on 16 vCPUs (AMD EPYC), summing to 36 min.", "Our DFT code, r²SCAN single point, 11 runs (spin-polarised): from 21 s (12 atoms, 1,575 k-points) to 13 min (48 atoms, 120 k-points, cell with vacuum) on 16 vCPUs (AMD EPYC), summing to 30 min.", "Together these used 19 vCPU-hours.", "These runs were for 6 cuts of its faces together."]}}